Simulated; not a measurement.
{"formula": "Mo3N2", "space_group": "R-3c", "property": "electric field gradients and quadrupole couplings", "method": {"name": "r²SCAN", "program": "dft", "known_error": "In our tests on 74 crystals, 83 quadrupole couplings of various elements lay typically 10% from the measured ones, and within 25% four times in five, though small ones can be far off."}, "notes": ["The gradients are for atoms at rest. Vzz is the tensor's principal value of largest size. A coupling is the size of eQVzz/h, for the isotope's tabulated quadrupole moment Q (Stone, IAEA, INDC(NDS)-0833, 2021)."], "caution": "Some of these results are doubtful; see the notes after them.", "values": {"sites": {"Mo": {"Vzz_1e21_V_per_m2": 4.48, "asymmetry": 0.74, "isotope": "95Mo", "quadrupole_coupling_size_MHz": 2.38, "highest_NQR_line_MHz": 0.658}, "N": {"Vzz_1e21_V_per_m2": -0.21, "asymmetry": 0.0, "Vzz_axis": "along c", "isotope": "14N", "quadrupole_coupling_size_MHz": 0.106, "highest_NQR_line_MHz": 0.079}}}, "structure": {"cell": {"a": 5.003, "c": 15.681}, "sites": [["Mo", "18e", 0.3335, 0, 0.25], ["N", "12c", 0, 0, 0.1625]], "relaxed_in": "r²SCAN", "starting_structure": "a calculated one from the Alexandria database"}, "ground_state": {"method": "r²SCAN", "program": "dft", "energy_above_hull_meV_per_atom": 93, "magnetic_order": "none"}, "notes_on_the_results": {"notes": ["By Löwdin's projections, N's p orbital along the axis of Vzz holds 1.37 electrons, and the two across it 1.37 each on average. These counts move charge from anions to cations, so they compare only between sites with like neighbours, and to about 0.03 electron. In our tests an imbalance of under 0.2 electron followed the gradient poorly.", "At Mo, a coarser mesh of k-points may change the gradient by up to a quarter, or by 0.04 × 10²¹ V/m² where it is small.", "The remaining notes are on the crystal's structure and ground state.", "Another structure of this formula, one from OQMD in space group R-3m, lies 78 meV per atom below the crystal."]}, "run_times": {"this_property": ["r²SCAN single point with electric field gradients, 2 runs (10 atoms): 9 s (2,000 k-points) and 12 s (3,584 k-points) on 16 vCPUs (AMD EPYC).", "r²SCAN single point (10 atoms, 800 k-points): 16 s on 4 vCPUs (AMD EPYC).", "Together these used 6.7 vCPU-minutes."]}}